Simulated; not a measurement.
{"formula": "In16Sn12Bi", "space_group": "Cm", "property": "relaxed structure and formation energy", "method": {"name": "r²SCAN", "program": "dft", "known_error": "On alloys and other crystals with few anions or none in our tests, it missed measured formation enthalpies by 0.05 eV per atom and volumes by 1.5% on average. Its competing phases and elements may have used any of our builds. Put on one zero, their energies agreed within 0.13 meV per atom in nine of ten, but about one magnetic run in fifty ended in another state."}, "notes": ["DFT took every step of the relaxation. No distortion of lower symmetry was looked for, except any that an order of spins or orbitals brings, so the crystal may be unstable against one.", "The hull is built from a list of measured and predicted phases of these elements, in the same method. Most of those were relaxed by a learned potential and then loosely by DFT, which in a few left the potential's cell as it was.", "Without spin–orbit coupling, which lowers free atoms of Tl, Pb, Bi and Po, the cohesive energy is too high.", "The states at the Fermi level are averaged over about 0.1 eV.", "A label such as In1 counts that element's sites, in the structure's order.", "The formation energy is relative to tetragonal In, grey Sn and rhombohedral Bi.", "Our list of phases has no other structure of this formula, so none was compared.", "r²SCAN puts grey tin, the reference for Sn, about 0.1 eV per atom too far below white tin, the metal (against the real difference in Mehl et al., arXiv:2010.07168). So a metal's formation energy can be about 0.1 eV too high for each Sn atom, as our fit to measured intermetallics also finds, with a wide scatter. That changes its energy above the hull only where elemental Sn is a competing phase."], "caution": "Some of these results are doubtful; see the notes after them.", "values": {"formation_energy_eV_per_atom": 0.083, "energy_above_hull_meV_per_atom": 99, "cohesive_energy_eV_per_atom": 2.67, "band_gap_eV": 0.0, "states_at_fermi_level_per_eV_per_atom": 0.42, "unenhanced_sommerfeld_coefficient_mJ_per_K2_per_mol_of_atoms": 0.99, "density_g_per_cm3": 6.92, "volume_Å3_per_atom": 28.73, "magnetic_order": "none", "formation_energy_with_spin_orbit_eV_per_atom": 0.085, "band_gap_with_spin_orbit_eV": 0.0, "states_at_fermi_level_with_spin_orbit_per_eV_per_atom": 0.42, "dimensions_of_bonding": 3, "is_polar": true, "nearest_neighbours_Å": {"In–Sn": 2.98, "Sn–Sn": 2.98, "In–In": 3.04, "Sn–Bi": 3.06}, "neighbours": {"In1": "6 Sn (2 at 3.07 and 4 at 3.34 Å) and 3 In (1 at 3.10 and 2 at 3.72 Å)", "In2": "3 In (1 at 3.10 and 2 at 3.40 Å) and 5 Sn (2 at 3.15, 1 at 3.25 and 2 at 3.53 Å)", "In3": "3 In (2 at 3.11 and 1 at 3.31 Å) and 6 Sn (2 at 3.21, 2 at 3.30 and 2 at 3.32 Å)", "In4": "3 Sn (1 at 3.07 and 2 at 3.13 Å), 1 Bi at 3.18 Å and 3 In (1 at 3.31 and 2 at 3.37 Å)", "In5": "2 Sn at 3.04 and 3.14 Å, 3 In (1 at 3.08, 1 at 3.21 and 1 at 3.24 Å) and 1 Bi at 3.23 Å", "In6": "5 Sn at 3.02 to 3.50 Å and 4 In (3 at 3.12 to 3.24 and 1 at 3.72 Å)", "In7": "3 Sn (1 at 3.00, 1 at 3.05 and 1 at 3.12 Å) and 4 In at 3.04 to 3.40 Å", "In8": "5 Sn at 2.98 to 3.32 Å and 3 In (1 at 3.37, 1 at 3.54 and 1 at 3.66 Å)", "In9": "4 In (2 at 3.11 to 3.12 and 2 at 3.54 to 3.73 Å), 3 Sn (2 at 3.18 and 1 at 3.31 Å) and 1 Bi at 3.27 Å", "In10": "4 Sn at 3.03 to 3.21 Å and 3 In (1 at 3.04, 1 at 3.21 and 1 at 3.66 Å)", "Sn1": "2 Sn at 2.98 Å, 2 In at 3.05 Å and 1 Bi at 3.06 Å", "Sn2": "6 In at 3.07 to 3.25 Å and 2 Sn at 3.21 Å", "Sn3": "5 In at 3.08 to 3.53 Å and 4 Sn at 3.09 to 3.57 Å", "Sn4": "6 In at 3.02 to 3.32 Å and 2 Sn at 3.03 and 3.17 Å", "Sn5": "1 Sn at 2.98 Å and 6 In at 3.02 to 3.30 Å", "Sn6": "4 In at 3.02 to 3.34 Å, 2 Sn at 3.03 and 3.07 Å and 1 Bi at 3.46 Å", "Sn7": "7 In at 2.98 to 3.50 Å and 1 Sn at 3.57 Å", "Bi": "3 Sn (1 at 3.06 and 2 at 3.46 Å) and 5 In (1 at 3.18, 2 at 3.23 and 2 at 3.27 Å)"}, "lowest_mixture_of_other_formulas": [{"formula": "In", "space_group": "Cmce", "share_of_atoms": 0.517, "formation_energy_eV_per_atom": -0.019, "lies_below_the_elements_reference": true, "structure_is_by_analogy": true}, {"formula": "Sn", "share_of_atoms": 0.414}, {"formula": "InBi", "space_group": "F-43m", "share_of_atoms": 0.069, "formation_energy_eV_per_atom": -0.087, "structure_is_from": "the Materials Project"}], "energy_above_that_mixture_meV_per_atom": 99}, "structure": {"cell": {"a": 12.912, "b": 14.823, "c": 9.213, "beta": 109.11}, "sites": [["In", "2a", 0, 0, 0], ["In", "2a", -0.0201, 0, 0.3258], ["In", "2a", 0.3074, 0, 0.5531], ["In", "2a", 0.5412, 0, 0.479], ["In", "4b", 0.032, 0.3022, 0.1972], ["In", "4b", 0.1275, 0.2167, -0.0564], ["In", "4b", 0.2524, 0.3701, 0.176], ["In", "4b", 0.2276, 0.3382, 0.6372], ["In", "4b", 0.2998, 0.1258, 0.8194], ["In", "4b", 0.3919, 0.2417, 0.4191], ["Sn", "2a", 0.5953, 0, -0.047], ["Sn", "2a", 0.7717, 0, 0.4507], ["Sn", "4b", -0.0171, 0.1043, 0.6718], ["Sn", "4b", 0.1275, 0.1677, 0.4715], ["Sn", "4b", 0.0102, 0.3587, 0.7132], ["Sn", "4b", 0.2231, 0.1036, 0.2296], ["Sn", "4b", 0.3752, 0.3202, -0.0385], ["Bi", "2a", 0.4239, 0, 0.1163]], "relaxed_in": "r²SCAN", "before_relaxation": {"source": "a calculated one from the Alexandria database", "space_group": "Cm", "cell": {"a": 11.831, "b": 16.07, "c": 10.398, "beta": 123.67}, "sites": [["In", "2a", 0, 0, 0], ["In", "2a", 0.0006, 0, 0.3469], ["In", "2a", 0.3403, 0, 0.6831], ["In", "2a", 0.5748, 0, 0.5991], ["In", "4b", 0.0488, 0.3598, 0.3459], ["In", "4b", 0.189, 0.2065, 0.0345], ["In", "4b", 0.3212, 0.3255, 0.3444], ["In", "4b", 0.3335, 0.3434, 0.7515], ["In", "4b", 0.4295, 0.1559, 0.9404], ["In", "4b", 0.4952, 0.2053, 0.6404], ["Sn", "2a", 0.6525, 0, 0.1767], ["Sn", "2a", 0.812, 0, 0.5378], ["Sn", "4b", 0.0977, 0.0976, 0.7421], ["Sn", "4b", 0.1766, 0.1855, 0.5361], ["Sn", "4b", 0.1894, 0.4023, 0.9304], ["Sn", "4b", 0.2766, 0.0987, 0.3367], ["Sn", "4b", 0.4749, 0.3168, 0.1518], ["Bi", "2a", 0.3348, 0, 0.0817]]}}, "notes_on_the_results": {"notes": ["The values with spin–orbit coupling rest on a further run, with no atom moved. All the others leave it out. The coupling's change in the states at the Fermi level is only rough, above all near a band's edge, since its tetrahedra aren't corrected for the bands' curvature.", "The crystal's relaxation moved far from the starting structure.", "Started from a learned potential's guess instead, DFT ends with 29 of the 29 atoms over 0.15 Å from the places that are given, by up to 1.61 Å for Sn, in a cell that is strained by up to 22%. That is 227 meV higher for all 29 atoms together, though on another k-mesh.", "The InBi in the mixture lies 63 meV per atom below a measured form, which is in space group P4/nmm (COD 9008957).", "No moments survive from a start with parallel spins."]}, "run_times": {"relaxation_and_ground_state": ["The learned potential PET-MAD, first guess at the structure, which DFT may not use (29 atoms): 26 s on 4 vCPUs (AMD EPYC).", "r²SCAN single point, 8 runs (29 atoms): from 25 s (40 k-points, light settings) to 79 s (120 k-points) on 16 vCPUs (Intel Xeon), summing to 6.0 min.", "r²SCAN relaxation, 6 runs (29 atoms): from 30 s (3×3×3 k-mesh, 2 steps) to 15 min (3×3×3 k-mesh, 22 steps) on 16 vCPUs (Intel Xeon), summing to 32 min.", "r²SCAN single point with band energies (29 atoms, 60 k-points, bands at 112 k-points): 4.0 min on 16 vCPUs (Intel Xeon).", "r²SCAN single point with density of states (29 atoms, 24 k-points, 192-point k-mesh for the density of states): 80 s on 16 vCPUs (Intel Xeon).", "r²SCAN+SOC single point with density of states (29 atoms, 24 k-points, 192-point k-mesh for the density of states): 4.8 min on 16 vCPUs (Intel Xeon).", "Together these used 13 vCPU-hours."]}}